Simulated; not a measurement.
{"formula": "BaAg2SiSeS3", "space_group": "P1", "property": "Pockels effect", "method": {"name": "r²SCAN perturbation theory for χ⁽²⁾, the Raman tensors, the Born charges and the vibrations at Γ, in a clamped cell at 0 K and at low optical frequency", "program": "The DFT code, with our own scripts for combining those by Veithen, Gonze and Ghosez's formula", "known_error": "In our tests on three crystals whose gaps in r²SCAN are under 1.5 eV, CdSe's r was 0.9 times the measured one, GaAs's 1.4 times, and CuCl's had the wrong sign."}, "notes": ["r is in Voigt's notation, with x along a and y in the plane of a and b. Symmetry gives the entries that aren't listed, and all change sign in the inverted crystal.", "Each largest value is over all polarisations of the light and directions of the field. The field's sense, which isn't given, is the one that makes r positive, and its parts' signs follow that.", "A field E changes the refractive index n by −n³rE/2.", "The electrons' and the ions' parts are given for the six largest entries only.", "The remaining notes are on the crystal's structure and ground state.", "r²SCAN puts Cu's and Ag's filled d levels too high, so such a compound's gap is typically 0.6 to 1.1 eV too narrow, and can close."], "values": {"largest_r_pm_per_V": 5.26, "largest_n3r_pm_per_V": 72.4, "largest_n3r_over_the_permittivity_along_the_field_pm_per_V": 5.69, "of_the_largest_r": {"light_polarised": "at θ = 47° from z and φ = 48° from x", "field": "at θ = 23° from z and φ = 101° from x", "electrons_part_pm_per_V": 0.78, "ions_part_pm_per_V": 4.48, "clamped_permittivity_along_the_field": 14.3, "vibrations_that_give_most": [{"frequency_cm-1": 51, "part_pm_per_V": 1.52, "kinetic_energy": "45% on Ag, 33% on Ba and 12% on S"}, {"frequency_cm-1": 43, "part_pm_per_V": 1.25, "kinetic_energy": "65% on Ag and 21% on Ba"}]}, "of_the_largest_n3r_over_the_permittivity": {"light_polarised": "at θ = 39° from z and φ = −141° from x", "field": "at θ = 27° from z and φ = −113° from x", "refractive_index": 2.384, "r_pm_per_V": 4.87, "electrons_part_pm_per_V": 1.0, "ions_part_pm_per_V": 3.87, "clamped_permittivity_along_the_field": 11.6, "vibrations_that_give_most": [{"frequency_cm-1": 43, "part_pm_per_V": 1.47, "kinetic_energy": "65% on Ag and 21% on Ba"}, {"frequency_cm-1": 51, "part_pm_per_V": 0.82, "kinetic_energy": "45% on Ag, 33% on Ba and 12% on S"}]}, "r_pm_per_V": {"r43": 3.57, "r53": 3.28, "r11": -2.49, "r22": -1.82, "r62": 1.76, "r32": 1.47, "r31": 1.4, "r21": 1.4, "r13": -1.08, "r23": 1.03, "r51": -0.96, "r52": 0.88, "r12": 0.5, "r41": -0.39, "r33": -0.39, "r42": 0.36, "r63": 0.23, "r61": 0.06}, "electrons_parts_pm_per_V": {"r43": 0.71, "r53": 0.42, "r11": -1.18, "r22": -0.74, "r62": 0.34, "r32": 0.65}, "ions_parts_pm_per_V": {"r43": 2.86, "r53": 2.86, "r11": -1.31, "r22": -1.08, "r62": 1.42, "r32": 0.83}, "refractive_indices_for_light_polarised": {"at θ = 85° from z and φ = −137° from x": 2.315, "at θ = 50° from z and φ = 129° from x": 2.428, "at θ = 41° from z and φ = −40° from x": 2.486}}, "structure": {"cell": {"a": 6.281, "b": 6.321, "c": 6.324, "alpha": 112.42, "beta": 115.09, "gamma": 100.22}, "sites": [["Ag", "1a", 0, 0, 0], ["Ag", "1a", 0.4065, 0.3794, 0.0031], ["Ba", "1a", 0.1975, 0.6912, 0.4895], ["Si", "1a", 0.7175, 0.2086, 0.5144], ["Se", "1a", 0.3735, 0.8588, 0.1276], ["S", "1a", 0.0491, 0.1761, 0.514], ["S", "1a", 0.6756, 0.5319, 0.5027], ["S", "1a", 0.7337, 0.2253, 0.8648]], "relaxed_in": "r²SCAN", "starting_structure": "a calculated one from the Open Quantum Materials Database"}, "ground_state": {"method": "r²SCAN", "program": "dft", "energy_above_hull_meV_per_atom": 6, "magnetic_order": "none"}, "notes_on_the_results": {"notes": ["The electrons' response keeps r²SCAN's own gap, which is about 1.2 eV on its k-mesh, though a mesh can miss the band edges. The cell is clamped, as above its acoustic resonances, so the part that a piezoelectric strain adds is left out.", "The product n³r is largest for about the same light and field as r."]}, "run_times": {"this_property": ["r²SCAN DFPT Raman tensors and χ⁽²⁾ with their ground state (8 atoms, 4×4×4 k-mesh, 6×6×6 k-mesh for the density and further k-points of its own for the field's response): 7.5 min on 16 vCPUs (Intel Xeon).", "r²SCAN DFPT Γ-point phonons, permittivity and Born charges with their ground state (8 atoms, 96 k-points, further k-points of its own for the field's response): 66 s on 16 vCPUs (Intel Xeon).", "Together these used 2.3 vCPU-hours."]}}